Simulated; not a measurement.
{"formula": "Li3Mg2OsO6", "space_group": "C2/m", "property": "a calculation that gave no result", "of": {"calculation": "magnetocrystalline anisotropy", "settings": {"functional": "r2SCAN", "self-consistent": false}}, "method": {"name": "magnetocrystalline anisotropy, for the crystal as relaxed in r²SCAN", "program": "dft"}, "notes": ["The remaining notes are on the crystal's structure and ground state.", "With spin–orbit coupling a gap in r²SCAN is usually too narrow, so it needn't be nearer the real one than the gap without.", "The magnetic orders were compared without spin–orbit coupling, which is strong on Os, and can change which is lowest.", "r²SCAN can choose the wrong magnetic order, or give one to a crystal that really has none."], "caution": "The crystal's structure or ground state is in some doubt; see the notes after the results.", "structure": {"cell": {"a": 5.15, "b": 8.916, "c": 5.115, "beta": 109.71}, "sites": [["Li", "2a", 0, 0, 0], ["Li", "4g", 0, 0.336, 0], ["Mg", "4h", 0, 0.1667, 0.5], ["Os", "2d", 0, 0.5, 0.5], ["O", "4i", 0.2574, 0, 0.7283], ["O", "8j", 0.236, 0.3406, 0.7307]], "relaxed_in": "r²SCAN", "starting_structure": "a calculated one from the Open Quantum Materials Database"}, "ground_state": {"method": "r²SCAN", "program": "dft", "energy_above_hull_meV_per_atom": 3, "magnetic_order": "antiferromagnetic"}, "notes_on_the_results": {"notes": ["The anisotropy is not settled, since second variation couldn't be solved, and self-consistent runs alone aren't made for an order of so low a symmetry. The finest k-mesh has 54 points, with a smearing of 0.05 eV.", "The remaining notes are on the crystal's structure and ground state.", "A non-collinear magnetic order, of which none was calculated, is likely to be lower.", "Without a U, the gap in r²SCAN of a compound with moments on an open d shell can be several times too narrow."]}, "run_times": {"this_calculation": ["r²SCAN single point with force-theorem magnetic anisotropy, stopped by an error (24 atoms, 54 k-points, spin-polarised): 39 s on 16 vCPUs (Intel Xeon).", "r²SCAN single point (24 atoms, 54 k-points, spin-polarised): 9 s on 16 vCPUs (Intel Xeon).", "pymatgen, Ewald sums of magnetic dipoles: 1 s on 4 vCPUs (AMD EPYC).", "Together these used 13 vCPU-minutes."]}}